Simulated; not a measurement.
{"formula": "Fr2CuInCl6", "space_group": "Fm-3m", "property": "Bader charges", "method": {"name": "r²SCAN+rVV10, with Bader's analysis of the density", "program": "our DFT code", "known_error": "In our tests on over 100 crystals, our DFT code's and VASP's mean charges of an element differed by 0.01 e in the median, and by about 0.3 e at most, in perchlorates, where our DFT code's match a calculation with all the electrons."}, "notes": ["A Bader charge is not an oxidation state: in a salt it's usually smaller, and in an alloy it also counts how the atoms share the space.", "Our own script averages the atoms' charges, and gives any maximum of the density on a bond between two like atoms of a non-metal or metalloid to those atoms.", "The values leave out spin–orbit coupling.", "The remaining notes are on the crystal's structure and ground state.", "Nearly all the compounds of Fr from which the hull is built are copies of like elements' compounds, so a missing competing phase is likelier than usual.", "r²SCAN binds monovalent Cu in halides too weakly against divalent Cu and the metal, by 0.3 to 0.5 eV for each Cu atom in our tests against measurement. So it makes the real CuCl, CuBr and CuI unstable, and halides with less Cu too stable.", "r²SCAN+rVV10 puts Cu's and Ag's filled d levels too high, so such a compound's gap is typically 1 to 2 eV too narrow, and can close."], "values": {"mean_charges_e": {"Fr": 0.88, "Cu": 0.78, "In": 1.66, "Cl": -0.7}, "mean_basin_volumes_Å3": {"Fr": 37.2, "Cu": 12.3, "In": 14.3, "Cl": 27.6}}, "structure": {"cell": {"a": 10.215}, "sites": [["Fr", "8c", 0.25, 0.25, 0.25], ["Cu", "4a", 0, 0, 0], ["In", "4b", 0.5, 0.5, 0.5], ["Cl", "24e", 0.2486, 0, 0]], "relaxed_in": "r²SCAN+rVV10", "starting_structure": "a guess, made by putting other elements into another crystal's structure, with its cell estimated from like compounds, by learned potentials and a fit to DFT's volumes"}, "ground_state": {"method": "r²SCAN+rVV10", "program": "our DFT code", "energy_above_hull_meV_per_atom": 22, "magnetic_order": "none"}, "run_times": {"this_property": ["Our DFT code, r²SCAN+rVV10 single point with Bader charges (10 atoms, 7×7×7 k-mesh): 37 s on 4 vCPUs (Intel Xeon)."]}}